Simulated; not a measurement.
{"formula": "Fe2HBr6", "space_group": "P-1", "property": "band gap", "method": {"name": "HSE06, without phonons or spin–orbit coupling", "program": "dft", "known_error": "In our tests on 44 magnetic insulators of 3d metals, HSE06 missed the measured gap, mostly an edge of absorption, by 0.7 eV on average, and was usually too wide."}, "notes": ["Whether the gap is direct is judged in the zone of the magnetic cell, which is twice as large as the crystal's primitive cell and folds its bands.", "The remaining notes are on the crystal's structure and ground state.", "r²SCAN+U+rVV10 can choose the wrong magnetic order, or give one to a crystal that really has none.", "With a U, an order of the d orbitals can distort a crystal far more than it really does."], "caution": "The crystal's structure or ground state is in some doubt; see the notes after the results.", "structure": {"cell": {"a": 6.718, "b": 8.725, "c": 8.884, "alpha": 84.85, "beta": 83.89, "gamma": 83.8}, "sites": [["Fe", "2i", 0.1882, 0.1292, 0.2844], ["Fe", "2i", 0.3077, 0.7203, 0.894], ["H", "2i", 0.2553, 0.7676, 0.2674], ["Br", "2i", 0.1318, 0.6354, 0.1244], ["Br", "2i", 0.1344, 0.9558, 0.7909], ["Br", "2i", 0.138, 0.293, 0.479], ["Br", "2i", 0.3585, 0.5434, 0.7165], ["Br", "2i", 0.3613, 0.8633, 0.3601], ["Br", "2i", 0.3758, 0.2097, 0.038]], "relaxed_in": "r²SCAN+U+rVV10 (U = 2.5 eV on Fe)", "starting_structure": "a calculated one from the Alexandria database"}, "values": {"band_gap_eV": 2.09, "gap_type": "indirect", "least_direct_gap_eV": 2.13, "sizes_of_the_largest_moments_within_atomic_spheres_μB": {"Fe": 3.87, "Br": 0.2}}, "ground_state": {"method": "r²SCAN+U+rVV10", "program": "dft", "energy_above_hull_meV_per_atom": 88, "band_gap_eV": 1.51, "magnetic_order": "antiferromagnetic", "kind_of_order_is_decided_in_this_method": false}, "notes_on_the_results": {"notes": ["The remaining notes are on the crystal's structure and ground state.", "The crystal's relaxation began in space group C2/c with 18 atoms in the primitive cell, and didn't keep that symmetry.", "The magnetic order is undecided, since the lowest states are too close to rank with confidence.", "The gap depends on the order: in r²SCAN+U+rVV10 and on the same k-points, another state, with a net moment of 1.0 μB per formula unit, has a gap that is 0.07 eV narrower."]}, "run_times": {"this_property": ["HSE06 single point with band energies (36 atoms, 6 k-points, bands at 7 k-points, spin-polarised): 2.4 min on 32 vCPUs (Intel Xeon)."]}}